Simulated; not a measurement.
{"formula": "CrTiF5", "space_group": "C2/m", "property": "phonon spectrum", "method": {"name": "harmonic phonons by finite displacements in r²SCAN+U", "program": "Our DFT code for the forces and phonopy 4.13 for the interpolation, with our own scripts for the force constants and sums", "known_error": "In our tests of r²SCAN, 11 of 136 crystals with a measured structure had an imaginary mode, and in 7 crystals whose lowest mode was at 20i to 73i cm⁻¹, VASP's lay within 9 cm⁻¹ of it."}, "notes": ["The force constants are from frozen waves at 6 distinct wavevectors, on a superlattice that is at least 7 Å across.", "The LO–TO splitting is from Born charges and ε∞ found by perturbation theory in our DFT code with PBEsol+U, on the crystal as relaxed in PBEsol+U, with a U of 2.8 eV on Cr and 4 eV on Ti, so the longitudinal modes and the highest frequency are less sure than the rest.", "The optical frequencies at Γ are without the shift of the longitudinal modes.", "The zone's boundary is listed only where a wave doubles the cell.", "The dispersion's lines are in the reciprocal axes of the conventional cell, and run from Γ up to the wave that doubles the primitive cell. A point with * is interpolated, which is least sure for the lowest branches, and can make a real mode imaginary. At ζ = 0 the longitudinal modes have their shift for that direction. On a superlattice under 10 Å across, a low mode with * can be off by half or more, as one was in our test of HfVGe.", "A negative frequency is an imaginary one.", "Wavevectors q are in the reciprocal axes of the conventional cell.", "The remaining notes are on the crystal's structure and ground state.", "In our tests on five chlorides and bromides, the gap in r²SCAN with a U was up to 1.5 eV too narrow. We have tested no fluoride, whose gap may be several eV too narrow.", "r²SCAN+U can choose the wrong magnetic order, or give one to a crystal that really has none.", "With a U, an order of the d orbitals can distort a crystal far more than it really does."], "caution": "Some of these results are doubtful; see the notes after them.", "structure": {"cell": {"a": 7.239, "b": 7.772, "c": 3.964, "beta": 114.96}, "sites": [["Cr", "2a", 0, 0, 0], ["Ti", "2b", 0, 0.5, 0], ["F", "2d", 0, 0.5, 0.5], ["F", "4g", 0, 0.2527, 0], ["F", "4i", 0.1942, 0, 0.768]], "relaxed_in": "r²SCAN+U (U = 1 eV on Cr and 1.4 eV on Ti)", "starting_structure": "a calculated one from the Alexandria database"}, "values": {"has_imaginary_modes": true, "most_imaginary_frequency_cm-1": -51, "most_imaginary_at": "q = (1/2, 1/2, 1/2)", "highest_frequency_cm-1": 713, "optical_frequencies_at_gamma_cm-1": [-14, 112, 138, 151, 165, 193, 204, 231, 234, 250, 262, 385, 407, 465, 477, 536, 547, 598], "highest_longitudinal_frequency_at_gamma_cm-1": 713, "frequencies_at_zone_boundary_cm-1": {"q = (1/2, 1/2, 1/2)": [-51, 54, 96, 104, 116, 127, 175, 184, 209, 219, 226, 279, 281, 332, 372, 430, 472, 493, 529, 593, 647], "q = (1, 0, 1/2)": [-39, 78, 79, 115, 129, 134, 136, 168, 187, 197, 229, 243, 262, 397, 424, 445, 475, 493, 543, 546, 634], "q = (0, 0, 1/2)": [-17, 55, 56, 71, 79, 91, 182, 194, 205, 218, 222, 239, 274, 382, 408, 449, 461, 492, 545, 546, 634], "q = (1, 0, 0)": [57, 81, 83, 91, 94, 141, 153, 165, 181, 195, 196, 217, 261, 270, 419, 431, 476, 511, 536, 550, 619], "q = (1/2, 1/2, 0)": [65, 79, 100, 101, 130, 151, 154, 170, 183, 200, 215, 253, 297, 300, 316, 345, 492, 495, 536, 624, 642]}, "dispersion_cm-1": {"(ζ, 0, 0)": {"ζ = 0": [-14, 0, 0, 0, 119, 138, 154, 165, 193, 225, 231, 234, 251, 262, 385, 415, 465, 536, 547, 593, 598], "ζ = 1/4*": [35, 38, 55, 66, 119, 135, 148, 168, 193, 214, 229, 232, 254, 282, 386, 394, 475, 536, 548, 586, 608], "ζ = 1/2*": [62, 66, 95, 96, 123, 128, 136, 174, 187, 200, 220, 222, 262, 315, 344, 412, 480, 536, 551, 570, 618], "ζ = 3/4*": [70, 74, 83, 110, 112, 136, 137, 168, 179, 205, 206, 208, 268, 282, 385, 426, 478, 536, 539, 551, 620], "ζ = 1": [57, 81, 83, 91, 94, 141, 153, 165, 181, 195, 196, 217, 261, 270, 419, 431, 476, 511, 536, 550, 619]}, "(0, ζ, 0)": {"ζ = 0": [-14, 0, 0, 0, 112, 138, 151, 167, 193, 204, 234, 250, 261, 262, 386, 407, 465, 477, 536, 598, 713], "ζ = 1/4*": [-3, 23, 44, 92, 107, 131, 161, 165, 191, 203, 226, 256, 260, 273, 350, 409, 470, 476, 536, 600, 706], "ζ = 1/2*": [20, 53, 75, 99, 131, 150, 160, 166, 185, 205, 214, 260, 264, 269, 315, 412, 476, 481, 536, 593, 683], "ζ = 3/4*": [44, 74, 85, 98, 124, 142, 148, 174, 190, 198, 200, 214, 261, 269, 389, 417, 476, 497, 536, 569, 645], "ζ = 1": [57, 81, 83, 91, 94, 141, 153, 165, 181, 195, 196, 217, 261, 270, 419, 431, 476, 511, 536, 550, 619]}, "(0, 0, ζ)": {"ζ = 0": [-14, 0, 0, 0, 120, 138, 155, 165, 198, 211, 231, 234, 262, 264, 385, 427, 465, 477, 547, 598, 634], "ζ = 1/8*": [7, 15, 33, 62, 122, 124, 164, 175, 199, 213, 229, 234, 262, 278, 385, 427, 460, 481, 546, 592, 636], "ζ = 1/4*": [20, 31, 58, 79, 95, 116, 178, 186, 200, 216, 225, 236, 276, 323, 384, 431, 455, 487, 546, 578, 638], "ζ = 3/8*": [14, 45, 69, 69, 86, 95, 181, 192, 203, 219, 220, 238, 276, 383, 385, 445, 452, 490, 546, 558, 636], "ζ = 1/2": [-17, 55, 56, 71, 79, 91, 182, 194, 205, 218, 222, 239, 274, 382, 408, 449, 461, 492, 545, 546, 634]}}, "density_of_states": {"bin_width_cm-1": 40, "percent_of_modes": [2, 9, 11, 10, 11, 13, 5, 4, 3, 5, 3, 4, 6, 5, 3, 3, 3, 0], "percent_imaginary": 1.0}, "mean_frequency_cm-1": null, "zero_point_energy_meV_per_atom": null, "vibrational_entropy_J_per_K_mol_atoms": null, "isochoric_heat_capacity_J_per_K_mol_atoms": null}, "ground_state": {"method": "r²SCAN+U", "program": "our DFT code", "energy_above_hull_meV_per_atom": 17, "magnetic_order": "antiferromagnetic"}, "notes_on_the_results": {"notes": ["There are imaginary modes at 4 of the 6 wavevectors that were calculated. The lowest calculated mode is 51i cm⁻¹ at q = (1/2, 1/2, 1/2). It has 79% of its kinetic energy on F and 21% on Cr. F moves furthest. So the crystal would distort at 0 K, unless zero-point motion prevents it. Heat can make such a structure stable, which harmonic phonons can't show.", "The sums over the modes don't count as values, since they need every mode to be real. With every imaginary mode, which is 1.0% of all, taken as a real one of the same size, the sums over the zone give a mean frequency of 279 cm⁻¹, a zero-point energy of 51.9 meV per atom, and at 298 K an entropy of 26.1 and a heat capacity of 20.8 J/(K·mol of atoms).", "The forces are those of its calculated antiferromagnetic order at 0 K.", "Its d or f orbitals are ordered, and how its modes split depends on which of their states the search found.", "The remaining notes are on the crystal's structure and ground state.", "The crystal's relaxation began in space group Immm with 7 atoms in the primitive cell, and didn't keep that symmetry.", "The lowest calculated mixture of competing phases rests on the fitted energy of Cr, with which that metal's compounds are usually off by 0.1 eV for each of its atoms, and seldom by over 0.3. Alloys and other metal-rich compounds of Cr are left out in r²SCAN+U, and one of them might lower the mixture."]}, "run_times": {"this_property": ["Our DFT code, r²SCAN+U single point, 71 runs (spin-polarised): from 17 s (14 atoms, 128 k-points) to 1.9 min (28 atoms, 64 k-points) on 16 vCPUs (Intel Xeon), summing to 62 min.", "Our DFT code, PBEsol+U single point, 4 runs (14 atoms, spin-polarised): from 9 s (32 k-points, light settings) to 13 s (48 k-points) on 4 vCPUs (Intel Xeon), summing to 45 s.", "Our DFT code, PBEsol+U single point (14 atoms, 192 k-points, spin-polarised): 19 s on 16 vCPUs (Intel Xeon).", "Our DFT code, PBEsol+U search for the lowest filling of the orbitals, 2 runs (14 atoms, 12 k-points, spin-polarised, light settings): 5 to 46 s each on 4 vCPUs (Intel Xeon).", "Our DFT code, PBEsol+U relaxation (14 atoms, 48 k-points, spin-polarised, 6 steps): 13 s on 16 vCPUs (Intel Xeon).", "Our DFT code, PBEsol+U single point with band energies, 2 runs (14 atoms, 192 k-points, spin-polarised): 13 s (bands at 33 k-points) and 24 s (bands at 108 k-points) on 16 vCPUs (Intel Xeon).", "Our DFT code, PBEsol+U DFPT permittivity and Born charges with their ground state (14 atoms, 100 k-points, further k-points of its own for the field's response, spin-polarised): 92 s on 16 vCPUs (Intel Xeon).", "phonopy, phonon spectrum and thermal properties from given force constants (7 atoms): 3 s on 4 vCPUs (AMD EPYC).", "phonopy, phonon density of states from given force constants (7 atoms): 2 s on 4 vCPUs (AMD EPYC).", "phonopy, phonon dispersion from given force constants (7 atoms): 2 s on 4 vCPUs (AMD EPYC).", "Together these used 17 vCPU-hours."]}}